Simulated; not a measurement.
{"formula": "Li4YbN2", "space_group": "I4_1/amd", "property": "refractive index and optical absorption", "method": {"name": "r²SCAN with spin–orbit coupling, by independent particles, with the shift that would give HSE06's gap without the coupling, and without excitons, local fields or phonons", "program": "dft"}, "notes": ["Optical spectrum by independent particles, in the DFT code with r²SCAN and spin–orbit coupling, on the structure that r²SCAN relaxed, without excitons, local fields or phonons. Each transition is smeared by 0.1 eV, which limits how well an onset is placed.", "The remaining notes are on the crystal's structure and ground state.", "r²SCAN binds trivalent Yb too weakly, by about 0.6 eV for each Yb atom beyond its usual error, and divalent YbCl₂ by 0.4, in our tests against measurement.", "r²SCAN puts ytterbium's filled 4f states too high, so the real gap may be much wider than r²SCAN's."], "caution": "Some of these results are doubtful; see the notes after them.", "values": {"refractive_index_at_589_nm": null, "onset_of_direct_absorption_at_1_per_μm_eV": null}, "structure": {"origin_choice": 2, "cell": {"a": 3.74, "c": 24.766}, "sites": [["Li", "8e", 0, 0.25, 0.3109], ["Li", "8e", 0, 0.25, 0.7703], ["Yb", "4a", 0, 0.75, 0.125], ["N", "8e", 0, 0.25, 0.0638]], "relaxed_in": "r²SCAN", "starting_structure": "a guess, made by putting other elements into another crystal's structure, and relaxing or resizing it with learned potentials"}, "ground_state": {"method": "r²SCAN", "program": "dft", "energy_above_hull_meV_per_atom": 58, "magnetic_order": "none"}, "notes_on_the_results": {"notes": ["Since the unshifted direct gap with the coupling is so narrow, none of the figures in these notes is given as a value.", "Every transition is moved up by 0.68 eV, which without the coupling would make the least direct gap 0.79 eV, as in HSE06. The coupling narrows r²SCAN's least direct gap by 0.08 eV, to 0.03 eV, which the shift makes 0.71 eV. The band gap is taken as 0.71 eV too, since the change in r²SCAN's would leave the one in HSE06 at 0.72 eV, above that direct gap.", "Averaged over polarisations, absorption reaches 1 per μm (10⁴ cm⁻¹) at 0.71 eV, which is at the band gap of 0.71 eV, and 10 per μm at 0.71 eV. At 589 nm (2.10 eV) it is 27 per μm.", "Up to 8 eV, the mean ε₂, smoothed by 0.1 eV, has peaks of 34 at 0.9 eV, 3.2 at 3.1 eV, 8.2 at 4.7 eV and 3.9 at 7.3 eV.", "With the ions held, the mean permittivity is 20.50 in the static limit, for a long-wave index of 4.53 and a birefringence of 0.853. At 589 nm the mean refractive index is 1.05 (0.85 across c and 1.45 along c), with a birefringence of 0.599. That photon's energy lies above the direct gap, so the index there is the real part of a complex one, and can change fast with the wavelength. The mean index rises by 0.6400 from 656 to 486 nm, for an Abbe number of 0.1, which doesn't count, since the crystal absorbs at or near those wavelengths.", "Sunlight (AM1.5G) offers 60.1 mA/cm² above the band gap of 0.71 eV, of which a film 500 nm thick on a mirror, with no reflection at its front, absorbs 60.0. With only the radiative loss of a perfect absorber with that gap, the film's efficiency would be 24.0%.", "Without the coupling, by the same functional and shift, absorption would reach 1 per μm at 0.79 eV, which is at its band gap of 0.79 eV; at 589 nm the absorption would be 38 per μm and the index 1.58; the film's efficiency would be 25.8%.", "The shift exceeds the unshifted direct gap with the coupling, so the strength of the absorption near the edge is uncertain. With the coupling the unshifted direct gap is under 0.15 eV. In this sum one k-point at so narrow a gap stands for its whole cell of the mesh, or is missed, so the absorption near the edge and the permittivity can be out several times over. r²SCAN misplaces the f levels of Yb, so the transitions from or to them are unreliable.", "The remaining notes are on the crystal's structure and ground state.", "Spin–orbit coupling takes the ground state's density of states at the Fermi level from 0.00 to 1.68 per eV per atom."], "on_the_method": {"known_error": "Our tests don't cover a spectrum that fails its checks."}}, "run_times": {"this_property": ["r²SCAN single point, 2 runs (14 atoms): 5 s (49 k-points) and 8 s (200 k-points) on 4 vCPUs (Intel Xeon).", "HSE06 single point with band energies, 11 runs (14 atoms, 147 k-points): from 2.0 min to 6.1 min (both of those: bands at 10 k-points) on 16 vCPUs, summing to 44 min.", "r²SCAN+SOC single point with band energies (14 atoms, 243 k-points, with a search for the band edges over many further k-points): 12 s on 16 vCPUs (Intel Xeon).", "r²SCAN+SOC ground state and band symmetries (14 atoms, 8×8×8 k-mesh): 77 s on 16 vCPUs (Intel Xeon).", "r²SCAN+SOC single point with independent-particle optics (14 atoms, 243 k-points, 15,552-point k-mesh for the optics, 100 empty bands): 57 min on 32 vCPUs (Intel Xeon).", "r²SCAN single point with independent-particle optics (14 atoms, 243 k-points, 15,552-point k-mesh for the optics, 96 bands): 42 s on 16 vCPUs (AMD EPYC).", "r²SCAN single point with independent-particle optics (14 atoms, 400 k-points, 100-point k-mesh for the optics, 96 bands, k·p interpolation between the k-points): 37 s on 4 vCPUs (Intel Xeon).", "Together these used 43 vCPU-hours."]}}